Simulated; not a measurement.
{"material": "amorphous Sb₂₀Si₁₆Se₆₄", "nominal_atomic_percent": {"Sb": 20.0, "Se": 64.0, "Si": 16.0}, "how_its_cells_were_made": "A learned potential (a NEP) cooled 6 melts of about 100 atoms (starting temperature 1200 K) at 0.7 K/ps, under 0.3 GPa, and another, PET-MAD, annealed them. VASP, in r²SCAN+rVV10 without spin, then relaxed each glass's atoms and volume at 0 K. The melts were cooled under a load, which was chosen to bring six trial glasses near their measured densities. So fast a quench leaves more disorder than a real glass has, and the composition may really crystallise or unmix.", "cell": "Number 1 of 6. One cell's values scatter about the glass's.", "atoms_in_the_cell": {"Sb": 20, "Se": 64, "Si": 16}, "structure": {"method": "A learned potential's quench, last relaxed in r²SCAN+rVV10 by our DFT code.", "cubic_cell_side_angstrom": 14.565, "positions_angstrom": {"Sb": [[7.02, 13.9, 10.39], [4.66, 8.22, 4.71], [11.02, 6.69, 5.61], [6.69, 11.85, 3.13], [5.73, 14.01, 6.15], [13.26, 4.91, 1.38], [10.46, 11.67, 6.01], [8.66, 10.2, 0.32], [10.06, 1.15, 0.22], [3.33, 13.11, 11.34], [14.19, 4.5, 5.28], [7.27, 9.25, 7.59], [13.68, 14.13, 0.33], [9.66, 5.85, 9.55], [2.87, 3.57, 1.98], [8.11, 6.89, 12.94], [6.46, 5.33, 2.26], [1.88, 2.03, 10.35], [0.92, 11.2, 9.1], [12.92, 0.08, 7.6]], "Se": [[11.89, 0.39, 13.14], [9.01, 8.94, 11.49], [3.53, 10.79, 0.23], [3.81, 5.9, 11.73], [1.95, 4.18, 6.41], [10.3, 3.79, 14.36], [0.5, 5.39, 13.37], [5.83, 8.66, 2.31], [1.17, 14.14, 10.11], [11.63, 7.07, 3.06], [3.98, 13.34, 4.1], [14.19, 14.09, 5.3], [6.14, 11.89, 12.03], [5.93, 8.32, 13.3], [9.38, 6.47, 2.46], [4.66, 0.08, 9.69], [1.05, 12.63, 2.47], [5.66, 4.69, 14.41], [12.55, 11.64, 7.62], [0.52, 5.66, 3.06], [2.7, 2.19, 12.85], [1.58, 11.16, 6.6], [14.35, 8.81, 8.9], [6.92, 6.8, 6.71], [0.62, 12.53, 13.33], [7.84, 3.04, 2.58], [4.53, 4.74, 8.62], [11.57, 3.49, 3.16], [6.26, 13.42, 0.98], [13.08, 2.76, 7.74], [2.84, 7.12, 0.64], [5.48, 10.36, 6.0], [9.09, 12.22, 8.24], [3.12, 7.76, 7.51], [9.44, 3.97, 7.73], [14.41, 2.63, 0.68], [5.9, 8.39, 9.71], [7.84, 13.62, 4.63], [10.13, 8.92, 6.56], [1.17, 8.65, 12.24], [13.46, 6.68, 6.48], [14.45, 9.64, 1.04], [5.19, 1.87, 5.44], [10.62, 0.77, 9.69], [7.4, 0.69, 12.64], [12.46, 10.67, 11.63], [2.51, 9.23, 3.62], [9.44, 12.4, 13.71], [10.95, 8.98, 0.12], [0.85, 5.49, 9.73], [10.74, 0.15, 6.09], [7.48, 1.08, 7.89], [12.33, 7.19, 11.81], [11.98, 12.49, 1.52], [13.16, 10.41, 4.43], [11.54, 1.19, 2.54], [7.61, 5.2, 11.04], [14.05, 2.38, 11.36], [9.09, 10.8, 2.78], [3.32, 10.88, 9.97], [1.82, 1.98, 3.76], [4.42, 4.92, 3.71], [4.59, 1.64, 1.65], [11.44, 4.28, 10.65]], "Si": [[1.34, 11.34, 0.56], [9.65, 4.21, 1.94], [14.1, 11.9, 5.93], [7.29, 13.16, 13.57], [2.48, 5.62, 8.09], [0.64, 3.11, 13.14], [13.72, 11.33, 2.42], [11.1, 9.01, 12.42], [3.67, 9.0, 1.68], [1.62, 6.46, 11.68], [4.54, 6.61, 13.78], [11.1, 2.92, 8.88], [9.37, 14.49, 7.92], [5.17, 6.89, 8.2], [3.92, 1.0, 3.74], [13.75, 8.83, 11.07]]}}, "density": {"method": "The volume that VASP's r²SCAN+rVV10 gave after the learned potential's quench.", "known_error": "It was about 4% under the measured density in 32 chalcogenide glasses and films.", "g_per_cm3": 4.27}, "thermal_conductivity": {"method": "Calculated by the harmonic theory of Allen and Feldman, in r²SCAN+rVV10 without spin, by our plane-wave PAW DFT code. That relaxed the cell's atoms again at its volume, to 0.003 eV/Å, and found its force constants by perturbation theory, at 300 eV and Γ. They were interpolated to 4×4×4 wavevectors, with the long-ranged forces of the Born charges. A mode's diffusivity sums its couplings to the others by the heat flux, and we gave that sum's delta function a Gaussian's standard deviation of 0.41 meV, which is four spacings of the lower half of the modes. The modes have Bose–Einstein statistics, and the structure is frozen at every temperature. Anharmonicity, the long free paths of sound waves, any electrons' heat and a film's interfaces are left out.", "known_error": "It usually reads low, and it failed its check on changes. For about 35 chalcogenide glasses and films at room temperature, it gave a median of about 0.75 of the measured value, and 0.6 to 1.15 for eight in ten. Most bulk selenides read about 0.7, as did Ge₂Sb₂Te₅, the best-measured film, while one laboratory's films and two Te-rich glasses mostly read high. It followed the changes among bulk Ge–Ga–Se glasses, but among like tellurides it did worse than assuming none. Other temperatures are unchecked, and many such glasses soften or crystallise below 600 K.", "at_300_k_w_per_m_k": 0.143, "along_x_y_and_z_at_300_k_w_per_m_k": [0.157, 0.134, 0.139], "by_temperature_w_per_m_k": {"100 K": 0.127, "150 K": 0.136, "200 K": 0.14, "250 K": 0.142, "300 K": 0.143, "400 K": 0.145, "500 K": 0.146, "600 K": 0.146}}, "dielectric_response": {"method": "Perturbation theory in r²SCAN+rVV10 by our DFT code, on one shifted k-point, with the ions' part from the harmonic modes at Γ. One soft mode can dominate that part in a cell.", "known_error": "These weren't checked against measurements, and defect levels in a quenched cell's gap can inflate them. In 99 chalcogenide cells the electronic constant was a median 6% above that of a method in VASP, and the static one 9%.", "electronic_dielectric_constant": 7.12, "static_dielectric_constant": 13.1, "mean_born_charges_e": {"Sb": 2.85, "Se": -1.5, "Si": 2.44}}, "run_times": ["r²SCAN+rVV10 relaxation, perturbation theory with a field and Allen–Feldman sums in our DFT code (100 atoms): 1,146 s on 16 vCPUs (AMD EPYC)."]}